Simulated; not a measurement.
{"formula": "Mn2FeGe", "space_group": "F-43m", "property": "surface energy and work function", "of": {"face": "(1 1 1)", "terminations": ["half a plane of Mn, with Ge at 0.90 Å beneath it as cut", "half a plane of Mn, with Mn at 0.88 Å and Fe at 1.76 Å beneath it as cut"]}, "method": {"name": "r²SCAN on a slab", "program": "dft", "known_error": "In our r²SCAN tests on four faces of Fe and Ni, work functions were 0.25 to 1.0 eV too low, and Fe's mean surface energy matched measurement; other magnets' are untested."}, "notes": ["Those differ slightly, which adds to the error of any difference between the runs, and can by itself fail a check.", "The slab was started in the crystal's magnetic order, and no other was tried at the face.", "The surface stress is rough: in our test on one face of a metal, it went from 0.8 to 1.9 N/m with the mesh and the thickness.", "The moments are sizes, for each element's outermost atoms, however deep those lie. Each is within a sphere whose radius is about 0.4 of its atom's shortest bond, so a change in that bond at the face changes the value by that alone.", "The cut leaves half of one plane on each side, and a face that ends in a whole plane can have very different values.", "The cut breaks 33.7 Mn–Ge (2.55 to 2.98 Å), 26.9 Mn–Fe (2.59 to 2.97 Å), 13.5 Mn–Mn (2.55 to 2.59 Å) and 6.7 Fe–Ge (2.66 Å) bonds per nm², for the two new faces together.", "The slab's two sides differ, so its energy and stress are their means, and any pair of numbers is in the order of the terminations.", "The slab is bare and stoichiometric. A learned potential (PET-OMat) chose its cut and starting positions, from which r²SCAN relaxed it, with its middle held. A reconstruction may have been missed, and no other thickness was tried.", "The remaining notes are on the crystal's structure and ground state.", "r²SCAN puts the magnetic metals Cr, Fe and Co too low in energy beside many of their compounds, so one that has been made can seem unstable, most of all where that element is among its competing phases.", "r²SCAN can give a metal moments that are too large, or that the real one lacks, and can choose the wrong order.", "r²SCAN's large moments on Mn made several metals' volumes over 5% too large in our tests."], "caution": "The crystal's structure or ground state is in some doubt; see the notes after the results.", "structure": {"cell": {"a": 5.907}, "sites": [["Mn", "4a", 0, 0, 0], ["Mn", "4c", 0.25, 0.25, 0.25], ["Fe", "4b", 0.5, 0.5, 0.5], ["Ge", "4d", 0.75, 0.75, 0.75]], "relaxed_in": "r²SCAN", "starting_structure": "a calculated one from the Open Quantum Materials Database", "slab": {"atoms": 32, "thickness_A": 13.9, "surface_cell": {"a": 4.14, "b": 7.17, "gamma": 90.0}}}, "values": {"mean_surface_energy_J_per_m2": 1.62, "work_function_eV": [4.06, 4.07], "mean_tensile_surface_stress_averaged_over_directions_N_per_m": 1.5, "outer_atoms_move_out_from_slab_middle_A": [{"Mn": -0.13}, {"Mn": -0.17}], "moment_within_spheres_of_topmost_atoms_μB": [{"Mn": 3.89, "Fe": 2.53}, {"Mn": 4.23, "Fe": 2.5}], "their_moment_within_spheres_in_the_crystal_μB": [{"Mn": 3.24, "Fe": 2.33}, {"Mn": 3.24, "Fe": 2.33}]}, "ground_state": {"method": "r²SCAN", "program": "dft", "energy_above_hull_meV_per_atom": 88, "magnetic_order": "antiferromagnetic"}, "notes_on_the_results": {"notes": ["Another cut of this face gives 1.7 J/m², as the mean of its two sides.", "The remaining notes are on the crystal's structure and ground state.", "Another structure of this formula, one built by analogy with a form of Co₂FeGe, in space group Fm-3m, lies 25 meV per atom below the crystal.", "In its magnetic order, a distortion strains the crystal by up to 1.7% and shifts atoms by up to 0.03 Å, which is averaged out in the structure that is given."]}, "run_times": {"this_property": ["The learned potential PET-OMat, first guess at the structure, which DFT may not use (8 atoms): 9 s on 4 vCPUs (Intel Xeon).", "The learned potential PET-OMat, screening and relaxations of candidate slabs, 3 runs (at most 96 atoms): from 25 s (1 face) to 45 s (7 faces) on 16 vCPUs, summing to 98 s.", "r²SCAN relaxation in a fixed cell (40 atoms, 30 k-points, spin-polarised, cell with vacuum, 8 steps): 2.7 min on 16 vCPUs (AMD EPYC).", "r²SCAN single point, 2 runs (spin-polarised): 82 s (8 atoms, 1,960 k-points) and 3.0 min (40 atoms, 64 k-points, cell with vacuum) on 16 vCPUs (AMD EPYC).", "r²SCAN single point (8 atoms, 2,156 k-points, spin-polarised): 8 s on one H100 GPU.", "r²SCAN single point (8 atoms, 2,048 k-points, spin-polarised): 12 min on 4 vCPUs (Intel Xeon 6975P-C).", "r²SCAN relaxation in a fixed cell, 3 runs (spin-polarised, cell with vacuum): from 53 s (16 atoms, 81 k-points, 9 steps) to 5.6 min (32 atoms, 54 k-points, 10 steps) on 16 vCPUs (AMD EPYC), summing to 8.0 min.", "r²SCAN single point, 4 runs (spin-polarised): from 41 s (16 atoms, 196 k-points, cell with vacuum) to 3.5 min (16 atoms, 1,120 k-points) on 16 vCPUs (AMD EPYC), summing to 8.4 min.", "Together these used 7.5 vCPU-hours and 8 s of an H100.", "These runs were for 4 cuts of its faces together."]}}